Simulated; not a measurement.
{"fragment": "Ta((CH3)3CN)(N(CH3)2)3(NH2)", "formula": "TaC10H29N5", "face": "ε-TaN(10-11)", "about": "Part of a network of reactions for the thermal atomic layer deposition of TaN on itself. The slab was cut from the crystal at rev-vdW-DF2's lattice (a = 5.210, c = 2.913 Å), and is 9.2 Å thick, with its lowest 58% of atoms held and N outermost. In rev-vdW-DF2 it had the lowest surface energy of 12 endings with the film's own formula, of 4 low-index faces that aren't polar, each in its smallest cell. In rev-vdW-DF2's tests of this slab with Cl, CO and an adatom, a finer k-mesh than the energies' moved an energy of adsorption by up to 0.02 eV (0.7%), a wider cell (where the site was the same) by 0.006 eV (0.3%), and more held layers by 0.03 eV (1.1%), where the percentages are of those energies' mean size. Vibrations are taken on a rigid slab, so by the reduced mass the stretch of a bond to one of its N, other than H's, can be a quarter or more too low. The film is taken to be this form of the crystal, though it may grow in another, or be amorphous.", "method": "Plane-wave PAW DFT. rev-vdW-DF2 made the structures and vibrations, from starts that learned potentials proposed, and r²SCAN+rVV10, optB88-vdW and RPBE are single points on those structures. optB88-vdW is close kin to rev-vdW-DF2, so their agreement shows little, and RPBE has no dispersion, so it binds large fragments too weakly. A star marks what is adsorbed. Each fragment is alone in its cell on a clean face, where a film that grows is crowded and rough. Energies are electronic, with no zero-point energy unless they say so. The slab is Ta84N84, with its lowest 98 atoms held, in a cell of 1.96 nm² by 27.5 Å, with a dipole correction. Its k-mesh is 2×2 shifted for structures and 2×2 shifted for energies, which are extrapolated from a Gaussian smearing of 0.2 eV. Each energy had a search for lower electronic states. rev-vdW-DF2's also tested for a magnet, and the other methods have spin only where it found one. Free molecules and solids were relaxed in rev-vdW-DF2 too, in cells and meshes of their own, and each method has one cutoff for them and the slab. Atoms count as bonded within 1.22 times the sum of their covalent radii plus 0.1 Å, and hollows of different stacking aren't told apart. Wavenumbers are with the slab held still, so by the reduced mass the stretch of a bond to one of its atoms is too low, by up to about half where that atom is much the lighter.", "search": "The learned potential PET-MAD relaxed 112 starts, which were made by docking it at random sites. It then tried 96 changes to the lowest. Another learned potential relaxed 144 more starts. DFT relaxed 2 of the proposed structures.", "known_errors": ["Against 9 binding energies of H, O and small molecules on Ru, Rh and Ir, derived from measurements, the mean absolute error was 0.33 eV (29% of the mean size) in rev-vdW-DF2, 0.49 (43%) in r²SCAN+rVV10, 0.33 (29%) in optB88-vdW and 0.29 (25%) in RPBE. In rev-vdW-DF2, all of them were too strong. RPBE's error is mostly that of NH₃ and two alkanes, which it binds too weakly or not at all. In rev-vdW-DF2, 7 differences between them of over 0.2 eV (0.61 on average) were 25% off, and 100% had the right sign. So rev-vdW-DF2 missed our pass mark (0.2 eV and 25%, with differences under 50% off and 85% right in sign). Trends between faces are barely tested. No measured case had a halogen, a precursor or a large ligand, or was on Mo or a compound.", "In all 26 whole reactions that were checked against tabulated enthalpies (of metal halides, carbonyls and RuO₄), all four methods put the way from the gaseous precursor to the film too far uphill, by a mean 1.6 to 1.9 eV a molecule (47% to 57% of the mean size). Their spread doesn't show this error, and how it's shared among the steps is unknown.", "A random 75 early fragments were searched again, about three times as hard and from another seed. In rev-vdW-DF2 that found a state over 0.1 eV lower (3% of a mean formation energy) in 6 of them, by at most 0.8 eV. The larger ones among them had had about 50 to 65 starts on PET-MAD, where later ones have 112."], "first_starts_that_became_something_else_on_PET-MAD": {"Ta((CH3)3CN)(N(CH3)2)2(NH2)* + N(CH3)2*": 33, "Ta((CH3)3CN)(N(CH3)2)3* + NH2*": 13, "Ta((CH3)3CN)(N(CH3)2)2* + N(CH3)2* + NH2*": 11, "Ta((CH3)3CN)(N(CH3)2)(NH2)* + 2 N(CH3)2*": 7, "others": 2}, "formation_energy_eV": {"reaction": "Ta(solid) + 10 CH4(g) + 5 NH3(g) → Ta((CH3)3CN)(N(CH3)2)3(NH2)* + 13 H2(g)", "rev-vdW-DF2": 2.89, "r²SCAN+rVV10": 3.33, "optB88-vdW": 2.26, "RPBE": 8.68, "range": "6.42 eV, 150% of their mean size (1.07 eV without RPBE)", "signs": "agree"}, "in_rev-vdW-DF2": {"bonded": "Ta to 1 N and 2 Ta; N to 1 Ta (×2); H to 1 Ta; N to 2 Ta", "bonds_to_the_slab_Å": {"Ta1–N(s)": [2.27], "Ta1–Ta(s)": [3.14, 3.5], "N29–Ta(s)": [2.27], "H36–Ta(s)": [2.26], "N38–Ta(s)": [2.34], "N43–Ta(s)": [2.24, 2.26]}, "own_bonds_Å": {"C2–C6": 1.54, "C6–C7": 1.54, "C6–C11": 1.54, "Ta1–N15": 1.8, "C6–N15": 1.45, "Ta1–N20": 1.98, "C16–N20": 1.46, "N20–C21": 1.46, "Ta1–N29": 2.21, "C25–N29": 1.48, "N29–C30": 1.47, "C34–H36": 1.15, "Ta1–N38": 2.24, "C34–N38": 1.47, "N38–C39": 1.47, "Ta1–N43": 2.55}, "bader_charge_e": -0.64, "bader_charges_e": {"Ta1": 2.41, "C2": 0.03, "C6": 0.4, "C7": 0.03, "C11": 0.02, "N15": -1.17, "C16": 0.34, "N20": -1.12, "C21": 0.3, "C25": 0.3, "N29": -1.17, "C30": 0.29, "C34": 0.21, "N38": -1.15, "C39": 0.27, "N43": -1.31}, "work_function_eV": {"clean": 4.27, "with_it": 3.44}, "d_band_centre_of_the_bonded_atoms_when_clean_eV": 0.9, "largest_move_of_a_slab_atom_Å": 0.18, "wavenumbers_cm-1": "39 45 50 59 65 86 91 96 117 121 135 172 190 194 195 199 210 224 226 239 245 252 255 260 265 272 274 284 302 309 312 326 344 358 362 369 386 414 421 423 461 487 507 531 539 547 548 565 747 773 787 888 890 891 910 922 956 1007 1009 1015 1025 1028 1044 1061 1064 1094 1100 1107 1118 1121 1125 1128 1188 1191 1199 1209 1229 1236 1320 1336 1336 1368 1378 1378 1379 1397 1403 1408 1412 1420 1421 1424 1426 1428 1433 1436 1436 1440 1449 1451 1453 1456 1461 1469 1491 1496 2394 2839 2851 2870 2883 2898 2905 2905 2912 2917 2923 2929 2939 2944 2950 2954 2961 2968 2989 3002 3005 3005 3012 3013 3024 3026 3059 3297 3405", "poses_and_their_eV_above_it_on_the_structures_mesh": [["Ta to 1 N and 2 Ta; N to 1 Ta (×2); H to 1 Ta; N to 2 Ta", 0.0], ["Ta to 1 N and 2 Ta; N to 1 Ta (×2); C to 1 Ta; H to 1 Ta; N to 2 Ta", 0.02]], "structure_Å": "Ta1 0.00 0.00 2.23; C2 2.70 -1.02 5.13; H3 3.47 -0.71 4.41; H4 2.30 -0.11 5.61; H5 3.18 -1.64 5.89; C6 1.56 -1.79 4.43; C7 0.59 -2.32 5.50; H8 -0.23 -2.89 5.04; H9 1.12 -2.99 6.21; H10 0.16 -1.49 6.08; C11 2.17 -2.98 3.66; H12 1.38 -3.61 3.22; H13 2.76 -3.62 4.34; H14 2.84 -2.65 2.86; N15 0.84 -0.92 3.54; C16 -0.95 1.45 4.80; H17 -0.61 2.46 5.10; H18 -1.96 1.30 5.22; H19 -0.27 0.70 5.23; N20 -0.97 1.33 3.35; C21 -1.85 2.34 2.77; H22 -1.49 3.36 3.02; H23 -1.91 2.26 1.68; H24 -2.88 2.25 3.18; C25 -1.63 -2.76 2.34; H26 -0.69 -3.29 2.14; H27 -1.75 -2.69 3.43; H28 -2.45 -3.36 1.92; N29 -1.64 -1.40 1.74; C30 -2.95 -0.83 2.09; H31 -3.06 0.19 1.68; H32 -3.77 -1.46 1.69; H33 -3.08 -0.79 3.19; C34 1.39 2.63 1.75; H35 0.36 2.86 1.41; H36 2.16 3.30 1.22; H37 1.45 2.90 2.82; N38 1.72 1.22 1.49; C39 3.05 0.96 2.07; H40 3.36 -0.08 1.87; H41 3.04 1.08 3.16; H42 3.81 1.66 1.67; N43 0.90 -1.83 0.71; H44 0.89 -2.66 1.30; H45 1.74 -1.32 1.02; Ta(s) 1.45 0.91 -0.81; Ta(s) -0.99 -1.34 -0.43; N(s) -0.42 0.58 0.08; Ta(s) 1.19 4.31 -0.55; Ta(s) 1.88 -2.35 -1.24"}, "run_times": ["a search for a fragment's poses with the learned potential PET-MAD (213 atoms): 3,074 s on 16 vCPUs (AMD EPYC).", "relaxations with a learned potential, and not DFT (213 atoms): 53 s on one shared H100.", "rev-vdW-DF2 relaxation of a slab, 3 runs (168 to 213 atoms): 202 to 6,801 s each on 16 vCPUs (AMD EPYC, Intel Xeon).", "a run of the DFT code that needed more memory, 3 runs (168 to 213 atoms): 312 to 1,376 s each on 16 vCPUs (AMD EPYC, Intel Xeon).", "rev-vdW-DF2 single point on a slab, with a search for lower electronic states, 3 runs (168 to 213 atoms): 712 to 2,130 s each on 32 vCPUs (AMD EPYC, Intel Xeon).", "r²SCAN+rVV10 single point on a slab, with a search for lower electronic states, 2 runs (168 to 213 atoms): 906 to 1,000 s each on 16 vCPUs (AMD EPYC, Intel Xeon).", "optB88-vdW single point on a slab, with a search for lower electronic states, 2 runs (168 to 213 atoms): 469 to 496 s each on 16 vCPUs (Intel Xeon).", "RPBE single point on a slab, with a search for lower electronic states, 2 runs (168 to 213 atoms): 350 to 431 s each on 16 vCPUs (AMD EPYC, Intel Xeon).", "rev-vdW-DF2 single point on a slab, with a search for lower electronic states (168 atoms): 192 s on 16 vCPUs (AMD EPYC).", "rev-vdW-DF2 force constants of an adsorbate by finite differences in the DFT code, 8 runs (213 atoms): 2,547 to 5,970 s each on 16 vCPUs (AMD EPYC, Intel Xeon)."]}